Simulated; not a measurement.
{"formula": "C10H20CaN2O8S2", "space_group": "P-1", "property": "band gap under pressure", "method": {"name": "r²SCAN+rVV10, from cells of slightly less and more volume with the shape and atoms relaxed, at 0 K", "program": "dft", "known_error": "In our tests of r²SCAN on nine mostly stiff crystals without moments, the gap's dE/d ln V was on average 1.0 eV from the measured one and its dE/dP 7 meV per GPa, though a soft crystal's error per GPa can be many times that."}, "notes": ["Its molecules, chains or layers are only weakly bound to one another, so the modulus, and any slope per GPa, is rough.", "The remaining notes are on the crystal's structure and ground state.", "The gap in r²SCAN+rVV10 is typically 20 to 30% too narrow, by our tests."], "structure": {"cell": {"a": 5.472, "b": 7.818, "c": 9.572, "alpha": 72.01, "beta": 84.53, "gamma": 91.06}, "sites": [["Ca", "1a", 0, 0, 0], ["C", "2i", 0.058, 0.5716, 0.1871], ["C", "2i", 0.2073, 0.598, 0.5902], ["C", "2i", 0.2098, 0.7804, 0.4721], ["C", "2i", 0.2825, 0.5694, 0.0859], ["C", "2i", 0.4556, 0.82, 0.3773], ["O", "2i", 0.0767, 0.2974, 0.8369], ["O", "2i", 0.2623, 0.9321, 0.8172], ["O", "2i", 0.3211, 0.0241, 0.1279], ["O", "2i", 0.3928, 0.1645, 0.3152], ["N", "2i", 0.0099, 0.4254, 0.3046], ["H", "2i", 0.0593, 0.7848, 0.4036], ["H", "2i", 0.1196, 0.3196, 0.3125], ["H", "2i", 0.1824, 0.8841, 0.5262], ["H", "2i", 0.2086, 0.4888, 0.5409], ["H", "2i", 0.2309, 0.5944, 0.9742], ["H", "2i", 0.3715, 0.5898, 0.6484], ["H", "2i", 0.371, 0.4422, 0.1211], ["H", "2i", 0.4122, 0.6797, 0.0812], ["H", "2i", 0.3961, 0.1782, 0.5545], ["H", "2i", 0.4954, 0.7239, 0.3171], ["S", "2i", 0.4772, 0.0355, 0.2413]], "relaxed_in": "r²SCAN+rVV10", "starting_structure": "a measured one from the Crystallography Open Database"}, "values": {"gap_slope_with_pressure_meV_per_GPa": -139, "gap_slope_with_log_volume_eV": 2.48, "least_direct_gap_slope_with_log_volume_eV": 2.09, "hydrostatic_bulk_modulus_GPa": 17.9}, "ground_state": {"method": "r²SCAN+rVV10", "program": "dft", "energy_above_hull_meV_per_atom": 114, "band_gap_eV": 5.59, "magnetic_order": "none"}, "notes_on_the_results": {"notes": ["With 2% less and more volume (steps of 0.02 in ln V), and the shape and atoms relaxed, the pressure changes by +0.38 and −0.33 GPa, which is a bulk modulus of 17.9 GPa. Each 1% of volume changes a by 0.47%, b by 0.53% and c by 0.18%, and the angles too.", "The r²SCAN+rVV10 gap changes by −51 meV when squeezed and by +48 meV when stretched, so dE/d ln V is 2.48 eV and dE/dP is −138.5 meV per GPa.", "The least direct gap changes by −42 meV when squeezed and by +41 meV when stretched, so its dE/d ln V is 2.09 eV and its dE/dP is −116.8 meV per GPa.", "The remaining notes are on the crystal's structure and ground state.", "Its volume ends 5% smaller than in the measured structure from which it began. The calculation leaves out thermal and zero-point expansion."]}, "run_times": {"this_property": ["r²SCAN+rVV10 relaxation in a fixed cell, 11 runs (43 atoms, 105 k-points): from 19 s (1 step) to 68 s (9 steps) on 16 vCPUs (AMD EPYC), summing to 8.6 min.", "r²SCAN+rVV10 single point with band energies, 3 runs (43 atoms, bands at 79 k-points): from 18 s to 20 s (both of those: 30 k-points) on 16 vCPUs (AMD EPYC), summing to 57 s.", "Together these used 2.5 vCPU-hours."]}}